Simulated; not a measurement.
{"film": "amorphous Ga–Zn oxide (Ga:Zn = 5:1)", "defect": "an oxygen vacancy", "method": "Plane-wave PAW DFT in VASP 6.6.1, with the potentials In_d, Ga_d_GW, Zn, O and H, at 450 eV, in a periodic amorphous cell of about 72 metal atoms, made self-consistent at the one k-point (¼, ¼, ¼). Each run begins with a rough one in PBEsol, which in a charged cell gives a BRMIX warning, as it starts from neutral atoms. Every run is a single point at a structure that r²SCAN relaxed in our DFT code, in a cell that a learned potential had quenched. A defect's structure is a minimum from a search about one site. It needn't be the lowest there, nor its charge the stable one. The cell has one defect for about 100 O, and a uniform background cancels any charge. Its O are matched to the perfect film's by the least movement, which also names any vacant site, and a distance from the defect is from the nearest of that site and its H. r²SCAN and LAK are meta-GGAs, and HSE06 is a screened hybrid. A quadrupole coupling, as NMR sees it, is C_Q = eQV_zz/h, where V_zz is the largest principal value in size of the electric field gradient at the nucleus, with the atoms at rest and no spin. η is that tensor's asymmetry, from 0 to 1, and near 1 the sign of C_Q means little. Q is 2.85783 for ²H, −25.58 for ¹⁷O, 772 for ¹¹⁵In, 107 for ⁷¹Ga and 122 for ⁶⁷Zn, in mb (Pyykkö, Mol. Phys. 116, 1328, 2018), the last good to 8%. The cores are frozen, so their polarisation is left out. The atoms described are any H, any hydroxyl's O, the nearest metal to any H on metal and, where electrons are trapped, the nearby metal or pair of metals whose spheres gain most s electrons in r²SCAN. Beside an H, those must also match the metals that hold the electrons in our DFT code. If that leaves no O or no metal, the most changed one is added, which is that within 4 Å whose 1s level the defect moves most, up or down. In, Ga and Zn count as bonded to O within 2.65, 2.35 and 2.5 Å, and to H within 2.45, 2.2 and 2.25, and H to O within 1.3.", "film's_making": "The film is modelled by 8 cubic, periodic and stoichiometric cells of 174 atoms, with no surface and no hydrogen of their own. A learned potential cooled each from a melt, at 10 K/ps from 1,900 to 700 K, at no pressure. r²SCAN relaxed the cells to zero pressure, though a cube keeps a shear stress of about 1 GPa, and aged them: it put a vacancy (neutral, and +2) or a proton at each O, or a hydride beside each metal atom, relaxed, undid that and relaxed again, and kept any form that was over 0.04 eV lower with no O–O or metal–metal bond. A wider search can still find lower ones. A sputtered or ALD film isn't made so, and its structure may differ.", "known_errors": "Against PySCF's r²SCAN with all electrons in 11 small molecules, the gradients at In, Ga and Zn were on average 10 to 12% too small with the usual potentials, and 2 to 4% with semicore ones, which free the next s and p shells. With either they were about 4% too small at O, and 3% too large at H. In four cells of amorphous InGaZnO₄, semicore potentials raised In's by 10%, Ga's by 9% and Zn's by 4%. No value here is corrected for that. In five defects' cells with the usual potentials, a cutoff of 600 eV or four k-points moved an element's in r²SCAN by under 1% on average. No larger cell was tried, and no second code has repeated a film.", "lab_check": "Against seven measured couplings of Zn, Ga and O in crystalline oxides and hydroxides, r²SCAN's median miss was 20%, which misses our bar of 15%, LAK's 20% and HSE06's 18%. r²SCAN's were 20 to 26% too small at three Ga, 43% at the one Zn, and up to 17% too large at three O. With semicore potentials, which we tried afterwards, its median miss was 18%. We found none at In or H, or in a film.", "series": "Quadrupole couplings: oxygen vacancies in amorphous Ga–Zn oxide (Ga:Zn = 5:1)", "cell": {"name": "cell 8, site 161", "atoms_with_no_defect": "Ga60 Zn12 O102", "side_Å": 12.8, "film's_density_g/cm³": 5.2}, "charge": "+2", "metals_about_the_vacant_site_in_the_perfect_film": "Ga2Zn", "atoms_within_4_Å_of_the_defect_or_described_below,_by_their_numbers_in_this_cell,_xyz_in_Å": "the vacant site: 0.00 0.00 0.00; Ga 38: 1.65 -1.35 0.27; O 165: 2.09 0.47 0.28; Ga 3: 1.13 1.82 1.23; O 127: 0.95 -1.93 -1.35; Zn 71: -2.28 -0.56 -1.10; O 99: -0.41 2.54 0.46; O 92: 0.79 -2.08 1.65; O 137: 0.43 0.79 2.69; Ga 12: -0.13 -1.01 2.75; O 108: -1.79 -2.29 -0.45; O 152: -1.36 0.25 -2.72; O 129: -1.81 -1.39 2.16; Ga 13: 0.22 1.13 -3.07; O 100: 1.81 0.21 -2.91; Ga 32: -0.47 -3.13 -1.40; O 148: -3.60 0.74 -0.77; O 172: 2.05 3.18 -0.11; O 171: 0.22 2.92 -2.42; Ga 2: 0.47 3.74 -0.81; Ga 54: 3.82 0.57 -0.52; Ga 45: 2.43 -1.75 -2.53; O 151: 3.18 -2.29 0.39", "about_this_form": ["The film doesn't go back once this defect is undone, so its changes include a lasting rearrangement."], "nuclei": [{"nucleus": "¹⁷O of atom 165", "is": "the most changed O within 4 Å", "neighbours_(and_how_many_O_each_metal_has)": "Ga at 1.88 Å (4 O), Ga at 1.90 Å (5 O), Ga at 1.91 Å (4 O)", "from_the_defect_Å": 2.16, "in_the_perfect_film": "Ga at 1.84 Å (4 O), Ga at 1.90 Å (5 O), Ga at 2.05 Å (5 O)", "moved_from_there_Å": 1.37, "in_the_perfect_film_in_r²SCAN": {"C_Q_MHz": 5.15, "η": 0.68}, "C_Q_MHz": {"r²SCAN": 6.55, "LAK": 6.11, "HSE06": 6.78}, "η": {"r²SCAN": 0.17, "LAK": 0.18, "HSE06": 0.18}}, {"nucleus": "⁶⁷Zn of atom 71", "is": "the most changed metal within 4 Å", "neighbours": "O at 1.88, 1.91 and 2.03 Å; nearest metal Ga at 3.14 Å", "from_the_defect_Å": 2.59, "in_the_perfect_film": "O at 2.00, 2.00, 2.03 and 2.03 Å; nearest metal Ga at 3.12 Å", "moved_from_there_Å": 0.56, "in_the_perfect_film_in_r²SCAN": {"C_Q_MHz": 22.6, "η": 0.57}, "C_Q_MHz": {"r²SCAN": 42.0, "LAK": 42.8, "HSE06": 42.9}, "η": {"r²SCAN": 0.69, "LAK": 0.66, "HSE06": 0.73}}], "other_atoms_within_4_Å": {"columns": "the atom (and its neighbours), its distance from the defect in Å, C_Q in MHz in the perfect film in r²SCAN, the same here in r²SCAN, LAK and HSE06, and η here in r²SCAN", "rows": ["Ga 38 (4 O) 2.15 10.6 -8.1 -8.0 -8.6 0.81", "Ga 3 (5 O, was 4 O) 2.47 -8.6 9.2 9.2 9.5 0.82", "O 127 (Ga3) 2.54 6.11 5.87 5.48 6.08 0.35", "O 99 (Ga3) 2.61 4.34 -4.57 -4.30 -4.76 0.62", "O 92 (Ga2Zn) 2.78 5.45 4.91 4.60 5.05 0.17", "O 137 (Ga3) 2.84 6.08 6.38 5.85 6.62 0.09", "Ga 12 (4 O) 2.93 15.3 13.0 12.9 13.6 0.35", "O 108 (Ga2Zn) 2.94 5.69 6.13 5.75 6.30 0.23", "O 152 (Ga2Zn) 3.06 5.76 6.35 5.97 6.56 0.40", "O 129 (Ga3) 3.14 4.41 4.31 -3.98 4.50 0.94", "Ga 13 (4 O) 3.28 20.9 18.1 18.2 18.9 0.27", "O 100 (Ga3) 3.43 4.94 5.49 5.15 5.67 0.77", "Ga 32 (4 O) 3.46 10.8 -7.6 -7.5 -8.0 0.20", "O 148 (GaZn2, was Ga2Zn) 3.75 5.39 4.49 4.17 4.67 0.94", "O 172 (Ga3) 3.78 -4.26 4.20 3.92 4.31 0.97", "O 171 (Ga3) 3.80 5.50 5.33 4.90 5.59 0.27", "Ga 2 (4 O) 3.85 21.0 26.3 26.9 27.2 0.47", "Ga 54 (4 O, was 5 O) 3.89 18.7 -19.6 -19.6 -20.1 0.52", "Ga 45 (5 O) 3.92 -7.2 7.9 7.9 8.1 0.95", "O 151 (Ga3Zn, was Ga3) 3.94 5.48 4.36 4.24 4.41 0.79"]}, "run_times": ["r²SCAN ground state, with core levels and field gradients, in VASP, 2 runs (173 to 174 atoms): 789 to 838 s each on 16 vCPUs (AMD EPYC, Intel Xeon).", "LAK ground state, with core levels and field gradients, in VASP (173 atoms): 624 s on 16 vCPUs (AMD EPYC).", "HSE06 ground state, with core levels and field gradients, in VASP (173 atoms): 2,715 s on 16 vCPUs (Intel Xeon)."]}